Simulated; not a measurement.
{"material": "amorphous Si₅₀Al₃₇Ca₁₃ oxynitride with 10% N", "family": "silicate glasses and oxynitrides", "design": {"base": "Si", "second": "Ca", "second_percent": 13, "third": "Al", "third_percent": 37, "fourth": null, "fourth_percent": 0, "nitrogen": 10}, "nominal_atomic_percent": {"Al": 14.2, "Ca": 4.99, "N": 6.16, "O": 55.45, "Si": 19.2}, "method": "One cell of this glass, which learned potentials quenched from the melt and DFT then relaxed. One cell's values scatter about the glass's. Springs kept the hot anions from pairing. So fast a quench leaves more disorder than a real glass has, and the composition may really crystallise or unmix. VASP then calculated the cells in r²SCAN+rVV10 at one k-point, without spin. A cell counts as relaxed if no force is over 0.15 eV/Å. A learned potential proposes how the ions follow a strain or a field, and directions in which it slides are pinned. That can leave one cell's modulus a fifth too high. The moduli are Voigt's averages, an upper bound. Neighbours are counted within 1.32 times the cation's usual distance to its three nearest anions, and their means are over the cations. The mean bond length averages each kind of bond's median. The formation energy is from the elements' crystals and molecules, whose runs had their own cutoff and k-meshes, with no correction. The electrons' responses are plain r²SCAN's. The spectrum is of independent electrons on a finer mesh, with the empty bands raised by HSE06's shift. Tauc's line is fitted where α is 30,000 to 200,000 per cm, and no gap is given where it ends well below the cells' lowest transitions. The index is at 633 nm, from ε∞ in a finite field, with that spectrum's dispersion.", "check_against_measurements": {"summary": "Against measurements on dense films and bulk glasses of oxides and oxynitrides, this method's mean error, and its root-mean-square error in a change, were: density 1% low and 5% (45 cases); Young's modulus 18% low and 21% (29 cases); index 1% high and 3% (34 cases); dielectric constant κ 3% low and 37% (76 cases); Tauc gap 13% low and 23% (31 cases, and 1 with no value). Over amorphous materials of all sorts, they were 1% high and 2% for 50 bond lengths, and 1% high and 13% for 53 coordination numbers. No formation energy or thermal conductivity was compared.", "properties": {"density": {"bar": "met", "least_change_taken_as_resolved": "12%"}, "Young's modulus": {"bar": "missed, with an error in a change of 21% (23% among films), against a bar of 11% and 64% for predicting no change", "least_change_taken_as_resolved": "26%"}, "refractive index": {"bar": "missed, with an error in a change of 4.1% among films, against a bar of 3.5% and 19% for predicting no change", "least_change_taken_as_resolved": "7%"}, "dielectric constant κ": {"bar": "missed, with an error in a change of 37% (45% among films), against a bar of 15% and 90% for predicting no change", "least_change_taken_as_resolved": "45%"}, "Tauc gap": {"bar": "missed, with an error in a change of 23%, against a bar of 9% and 39% for predicting no change", "least_change_taken_as_resolved": "26%"}, "mean bond length": {"bar": "missed, with an error in a change of 2.7% among films, against a bar of 2% and 22% for predicting no change", "least_change_taken_as_resolved": "4%"}, "mean coordination number": {"bar": "missed, with an error in a change of 13% (15% among films), against a bar of 10% and 69% for predicting no change", "least_change_taken_as_resolved": "17%"}}}, "atoms_in_the_cell": {"Al": 14, "Ca": 5, "N": 6, "O": 55, "Si": 19}, "density_g_per_cm3": 2.723, "youngs_modulus_gpa": 99.397, "mean_coordination": 4.316, "mean_bond_length_angstrom": 1.833, "formation_energy_ev_per_atom": -2.897, "bulk_modulus_gpa": 73.995, "shear_modulus_gpa": 38.945, "failures": [], "structure_from_the_learned_potential": {"cubic_cell_side_angstrom": 10.832, "positions_angstrom": {"Al": [[10.437, 4.439, 4.076], [9.452, 6.762, 2.455], [2.003, 4.743, 5.377], [4.248, 7.557, 7.874], [3.212, 0.82, 9.968], [1.47, 5.868, 1.87], [1.112, 10.202, 10.397], [8.878, 10.548, 10.013], [8.45, 9.017, 4.666], [5.431, 2.608, 1.781], [0.609, 1.465, 0.975], [0.544, 1.914, 4.001], [6.943, 8.987, 7.042], [9.86, 5.783, 6.767]], "Ca": [[3.188, 10.757, 2.944], [4.807, 1.448, 6.034], [9.439, 10.246, 2.211], [2.997, 4.864, 10.143], [6.354, 4.924, 7.03]], "N": [[1.464, 3.519, 3.876], [8.62, 7.421, 3.892], [2.147, 0.483, 0.637], [0.645, 9.713, 6.703], [6.214, 5.929, 4.474], [5.101, 10.705, 10.126]], "O": [[4.365, 6.796, 9.472], [9.484, 7.188, 10.077], [5.31, 1.831, 8.401], [9.329, 4.675, 10.172], [3.807, 4.448, 4.115], [10.115, 9.733, 4.345], [10.687, 1.329, 2.515], [1.895, 8.974, 4.292], [3.034, 8.659, 7.6], [2.331, 6.432, 5.129], [7.189, 3.384, 8.857], [4.247, 7.945, 4.173], [0.447, 3.102, 0.454], [3.737, 2.312, 2.468], [0.56, 2.207, 7.209], [2.722, 2.35, 9.095], [0.96, 8.546, 10.165], [5.462, 9.939, 1.961], [5.269, 2.89, 0.036], [2.367, 7.178, 2.526], [8.707, 1.797, 7.075], [9.489, 4.114, 7.348], [3.089, 0.31, 6.675], [6.124, 8.04, 8.313], [7.631, 0.872, 9.244], [7.067, 6.086, 9.805], [2.534, 3.887, 6.838], [6.221, 10.52, 7.424], [7.684, 10.053, 0.378], [4.792, 6.667, 6.504], [0.981, 6.155, 0.211], [8.307, 6.071, 1.332], [4.808, 4.4, 8.715], [0.908, 4.113, 8.956], [1.393, 0.518, 4.529], [5.881, 4.015, 2.637], [10.079, 2.669, 4.97], [8.646, 9.134, 6.494], [9.57, 9.65, 8.736], [10.805, 5.596, 2.749], [2.674, 4.58, 1.632], [6.569, 1.366, 2.191], [10.335, 7.319, 7.439], [10.344, 8.032, 1.519], [8.699, 4.746, 4.029], [6.456, 8.451, 5.467], [9.678, 2.328, 9.448], [0.206, 5.129, 5.611], [10.361, 0.145, 0.096], [7.62, 10.228, 3.634], [8.188, 6.106, 6.237], [5.09, 0.299, 4.182], [2.044, 10.635, 8.962], [5.819, 3.438, 5.407], [5.968, 8.18, 0.184]], "Si": [[6.24, 0.076, 3.106], [2.235, 10.046, 7.414], [5.381, 7.271, 5.091], [7.943, 6.058, 4.59], [10.53, 3.643, 9.99], [0.751, 9.922, 4.995], [10.09, 8.905, 7.392], [1.757, 3.038, 7.963], [8.33, 2.267, 8.577], [9.971, 2.755, 6.594], [0.041, 7.487, 0.053], [2.912, 3.641, 2.949], [6.039, 9.784, 0.452], [5.505, 4.391, 4.139], [5.916, 7.223, 9.755], [5.586, 3.192, 9.329], [2.661, 7.54, 4.052], [8.512, 5.996, 10.607], [6.009, 0.425, 8.828]]}}, "structure_relaxed_by_dft": {"cubic_cell_side_angstrom": 10.817, "positions_angstrom": {"Al": [[10.414, 4.432, 4.07], [9.447, 6.754, 2.447], [2.009, 4.728, 5.361], [4.24, 7.56, 7.867], [3.216, 0.817, 9.973], [1.467, 5.853, 1.86], [1.121, 10.181, 10.394], [8.872, 10.545, 10.005], [8.433, 9.01, 4.665], [5.424, 2.606, 1.774], [0.618, 1.455, 0.982], [0.538, 1.911, 3.99], [6.946, 8.981, 7.04], [9.856, 5.779, 6.755]], "Ca": [[3.192, 10.721, 2.944], [4.802, 1.464, 6.03], [9.426, 10.217, 2.202], [2.981, 4.852, 10.113], [6.36, 4.931, 7.03]], "N": [[1.465, 3.512, 3.864], [8.62, 7.418, 3.883], [2.152, 0.472, 0.651], [0.642, 9.721, 6.695], [6.203, 5.932, 4.466], [5.089, 10.686, 10.121]], "O": [[4.345, 6.801, 9.466], [9.458, 7.177, 10.047], [5.296, 1.832, 8.388], [9.314, 4.658, 10.16], [3.803, 4.434, 4.123], [10.097, 9.731, 4.334], [10.661, 1.324, 2.514], [1.882, 8.963, 4.285], [3.027, 8.652, 7.563], [2.331, 6.418, 5.117], [7.176, 3.38, 8.844], [4.237, 7.951, 4.17], [0.458, 3.094, 0.453], [3.74, 2.304, 2.469], [0.551, 2.183, 7.2], [2.723, 2.34, 9.088], [0.958, 8.528, 10.125], [5.448, 9.922, 1.972], [5.25, 2.889, 0.034], [2.358, 7.168, 2.516], [8.687, 1.79, 7.058], [9.477, 4.112, 7.332], [3.079, 0.337, 6.668], [6.122, 8.035, 8.312], [7.612, 0.866, 9.236], [7.047, 6.059, 9.788], [2.531, 3.865, 6.817], [6.208, 10.508, 7.409], [7.672, 10.041, 0.377], [4.788, 6.669, 6.501], [0.967, 6.13, 0.203], [8.3, 6.064, 1.332], [4.798, 4.409, 8.693], [0.904, 4.098, 8.931], [1.399, 0.525, 4.521], [5.879, 4.001, 2.646], [10.067, 2.673, 4.957], [8.644, 9.12, 6.483], [9.545, 9.633, 8.732], [10.79, 5.583, 2.742], [2.682, 4.578, 1.629], [6.56, 1.36, 2.175], [10.339, 7.309, 7.433], [10.334, 8.02, 1.505], [8.68, 4.741, 4.033], [6.461, 8.444, 5.462], [9.661, 2.314, 9.437], [0.211, 5.121, 5.597], [10.353, 0.137, 0.104], [7.609, 10.222, 3.635], [8.182, 6.111, 6.235], [5.078, 0.316, 4.184], [2.055, 10.616, 8.959], [5.826, 3.441, 5.418], [5.965, 8.16, 0.201]], "Si": [[6.229, 0.08, 3.108], [2.232, 10.049, 7.405], [5.374, 7.273, 5.087], [7.934, 6.062, 4.586], [10.518, 3.631, 9.976], [0.747, 9.919, 4.99], [10.084, 8.898, 7.389], [1.758, 3.013, 7.946], [8.311, 2.257, 8.566], [9.953, 2.748, 6.581], [0.038, 7.471, 0.032], [2.915, 3.634, 2.944], [6.026, 9.768, 0.457], [5.504, 4.387, 4.146], [5.903, 7.208, 9.752], [5.57, 3.195, 9.311], [2.653, 7.534, 4.044], [8.495, 5.979, 10.588], [5.991, 0.423, 8.818]]}}, "run_times": ["melt and quench on the learned potential PET-MAD-S 1.6 (with VASP's single points, to correct its pressure), 6 runs (99 atoms): 5,159 to 6,653 s each on 4 vCPUs (AMD EPYC).", "r²SCAN+rVV10 relaxation in VASP, 6 runs (99 atoms): 342 to 1,347 s each on 16 vCPUs (AMD EPYC).", "r²SCAN response to a field in VASP, 4 runs (99 atoms): 578 to 1,484 s each on 16 vCPUs (AMD EPYC, Intel Xeon).", "r²SCAN+rVV10 force constants in VASP, 4 runs (99 atoms): 532 to 841 s each on 16 vCPUs (AMD EPYC).", "r²SCAN+rVV10 elastic constants in VASP, 6 runs (99 atoms): 647 to 2,132 s each on 16 vCPUs (AMD EPYC).", "HSE06 levels in VASP, 4 runs (99 atoms): 92 to 153 s each on 16 vCPUs (AMD EPYC).", "r²SCAN optical spectrum in VASP, 4 runs (99 atoms): 392 to 985 s each on 16 vCPUs (AMD EPYC)."]}